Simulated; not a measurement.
{"property": "hyperfine couplings of a paramagnetic defect, as ESR and ENDOR would see them", "host": "wurtzite AlN", "formula": "AlN", "defect": "Ga on a site of Al next to an interstitial H", "symbol": "Ga_Al–H_i", "charge": 0, "spin_S": "1/2", "method": "Every coupling is calculated by DFT, and not measured, in the plane-wave PAW program VASP 6.6.1 (a patched build), with the tensors as in Szász, Hornos, Marsman and Gali (Phys. Rev. B 88, 075202). Each is under its method's name: the screened hybrid HSE06; DD-PBE0, an unscreened hybrid with a share of 1/ε∞ = 0.236 of exact exchange (with ε∞ from r²SCAN in our DFT code); the meta-GGA r²SCAN; or the GGA PBEsol. With less exact exchange a trapped carrier tends to spread further. The cell has 160 sites, on r²SCAN's lattice from our DFT code, with the Γ point alone, a cutoff of 405 eV and the PAW files Al_GW, Ga_d_GW, H and N. The starting structure and the spin came from an earlier search over sites, shapes and spins, in r²SCAN and HSE06 in our DFT code. HSE06 relaxed it at that spin, aiming at forces under 0.05 eV/Å. Each method was then made self-consistent at that one structure and spin, from HSE06's orbitals. To show the one k-point's error, which is probably smaller in the hybrids, PBEsol was also run on a 2×2×2 Monkhorst–Pack mesh. The contact term includes VASP's perturbative term for the core's polarisation at N, which VASP finds with a GGA's potential in every method. It leaves out the frozen core's polarisation at Al and Ga. The calculation is scalar-relativistic, with no spin–orbit coupling, and so has no g shift and no orbital term. It has no vibrations either. Nuclear spins, moments and abundances are from EasySpin's table, after Stone (IAEA INDC(NDS)-0658 and 0650).", "lab_check": "For nuclei other than transition-metal guests' own, the method passed its check against 73 measured couplings of 45 centres: HSE06's median error in a coupling's size was 7%, with 65 within 30%. DD-PBE0's was 7%, r²SCAN's 10% and PBEsol's 19%. HSE06's median error in 16 measured quadrupole couplings' sizes was 8%, and 58 of 71 centres had the point group of their source's model. Signs weren't checked, and many of the measured values were read from abstracts or from others' tables. Another 8 measured centres have no finished calculation.", "known_error": "In tests in HSE06 on a few centres, the largest coupling of the atom with the most spin changed by up to 7% in a cell twice as large (5 centres, in SiC, AlN, Si₃N₄ and HfO₂), by up to 3% with a higher cutoff and finer grids (9 centres), and by under 1% when relaxed further (10). In the first two of those tests, weaker couplings changed by up to 11% and 6%. All of those were at the Γ point. For five more centres in smaller cells of InGaZnO₄, In₂O₃ and ZnO, three of them at a mean-value point, the higher cutoff and finer grids changed none by over 4%. In narrower gaps the spin reaches further, and the errors are larger: for Se⁺ in Si, in PBEsol, 512 sites on a mesh changed the nearest Si's coupling by about 20%, and a weaker one by over a factor of two. Each PAW file was tested on a few small radicals or free ions, against all-electron X2C in PySCF in the same functional, with the coupling's operator by our own code. Each isotope below has VASP's error in a for the worst test with s-like spin, and for the worst with pure p or d spin, whose a comes from polarisation alone, where there was such a test. Those errors are percentages of the all-electron HSE06 value, and a positive one lies on the side away from zero. With p or d spin, much of r²SCAN's and PBEsol's difference from HSE06 in a is this error in the core's treatment, so b and the atoms' spins compare the functionals more fairly. The field gradients weren't tested in that way. Quadrupole couplings of B, Zn, Ga, Ge and In may be somewhat off. Searching 61 defects again, with three times the random moves, found a lower state at 7 of their 183 stable charges (4%).", "definitions": "Couplings are for H = S·A·I, with the state's whole spin S, and include the sign of the isotope's magnetic moment. The isotropic part a is the contact term. The axial part b is half of the dipolar principal value of largest size, so an axial tensor has a + 2b along its axis and a − b across it. At g = 2, 28.0 MHz splits a line by 1 mT. Vzz is the electric field gradient's principal value of largest size, and η is |Vxx − Vyy|/|Vzz|. In the methods other than HSE06, b and Vzz are from the principal values whose axes lie nearest to HSE06's. An atom's spin is the net spin, in electrons, of all the space that is nearer to it than to any other atom, so a vacancy's is shared among its neighbours. The parts by angular momentum are those within its PAW sphere, which misses much of a diffuse orbital and can take in some of a neighbour's. Places are in Å from the defect's middle. They and the axes are in the Cartesian frame of the primitive cell below. A small v is a vacancy.", "notes": ["In the search this charge was never the lowest, at any Fermi level in the gap, so it would be seen only out of equilibrium, as after light or irradiation.", "The quadrupole coupling of Al may be somewhat too small, through its PAW file."], "structure_in_HSE06": {"in_words": "One Ga lies on a 4-fold site of Al, with 4 N at 1.94 to 1.95 Å and 1 H at 2.46 Å. One H lies between the sites, with 3 Al at 1.97 Å and 6 N at 2.11 to 2.33 Å. Those two atoms are 2.46 Å apart.", "atoms_as_element_x_y_z_spin": ["Ga 0.78 -0.45 0.84 0.00", "H -0.78 0.45 -0.84 0.55", "N 2.36 -1.37 0.21 0.00", "N 0.77 -0.45 2.79 0.00", "N -0.82 -1.38 0.23 0.06", "N 0.78 1.40 0.23 0.06", "Al -2.32 1.34 -1.68 0.00", "Al -0.79 -1.33 -1.68 0.00", "Al 0.76 1.35 -1.68 0.00", "N -2.35 1.36 0.25 0.06", "N 0.79 -0.46 -2.28 0.06", "N -2.36 -0.46 -2.29 0.05", "N -0.78 2.27 -2.29 0.05", "Al -2.35 -0.45 0.83 0.00", "Al -0.79 2.26 0.83 0.00"]}, "spin_on_all_atoms_by_element": {"HSE06": {"Al": 0.07, "Ga": 0.0, "H": 0.55, "N": 0.39}, "DD-PBE0": {"Al": 0.07, "Ga": 0.0, "H": 0.54, "N": 0.39}, "r²SCAN": {"Al": 0.07, "Ga": 0.0, "H": 0.53, "N": 0.4}, "PBEsol": {"Al": 0.1, "Ga": 0.0, "H": 0.49, "N": 0.41}, "PBEsol on the mesh": {"Al": 0.1, "Ga": 0.0, "H": 0.49, "N": 0.42}}, "isotopes": {"¹H": {"I": "1/2", "γ/2π_MHz/T": 42.577, "natural_abundance_percent": 99.9885, "tests_on_radicals": {"with s-like spin": {"all_electron_a_in_HSE06_MHz": 1440, "VASP's_error_percent": {"HSE06": 0, "r²SCAN": 1, "PBEsol": 0}}}}, "⁶⁹Ga": {"I": "3/2", "γ/2π_MHz/T": 10.248, "Q_barn": 0.171, "natural_abundance_percent": 60.108, "tests_on_radicals": {"with s-like spin": {"all_electron_a_in_HSE06_MHz": 1783, "VASP's_error_percent": {"HSE06": -1, "r²SCAN": -3, "PBEsol": 0}}, "with pure p spin": {"all_electron_a_in_HSE06_MHz": -310, "VASP's_error_percent": {"HSE06": 22, "r²SCAN": 31, "PBEsol": 5}}, "VASP's_error_in_b_in_HSE06_percent": -2}}, "²⁷Al": {"I": "5/2", "γ/2π_MHz/T": 11.103, "Q_barn": 0.1466, "natural_abundance_percent": 100.0, "tests_on_radicals": {"with s-like spin": {"all_electron_a_in_HSE06_MHz": 640, "VASP's_error_percent": {"HSE06": -1, "r²SCAN": -5, "PBEsol": 0}}, "with pure p spin": {"all_electron_a_in_HSE06_MHz": -118, "VASP's_error_percent": {"HSE06": 4, "r²SCAN": 11, "PBEsol": -4}}, "VASP's_error_in_b_in_HSE06_percent": 0}}, "¹⁴N": {"I": "1", "γ/2π_MHz/T": 3.078, "Q_barn": 0.02044, "natural_abundance_percent": 99.632, "tests_on_radicals": {"with s-like spin": {"all_electron_a_in_HSE06_MHz": 127, "VASP's_error_percent": {"HSE06": 2, "r²SCAN": 13, "PBEsol": 5}}, "with pure p spin": {"all_electron_a_in_HSE06_MHz": 26.2, "VASP's_error_percent": {"HSE06": 6, "r²SCAN": 67, "PBEsol": 22}}, "VASP's_error_in_b_in_HSE06_percent": 3}}}, "about_the_shells": "No symmetry was imposed on the runs. The approximate point group has those of the crystal's operations that keep the nearby atoms within 0.07 Å (0.2 Å in a flexible network, if its bonds match), and the main spins and their couplings within 15%, in HSE06 or on a mesh if one was run. Spins and tensors are averaged over it, since the supercell and its k-point often have less symmetry than the defect. Where they split like nuclei by more than that, the group found is too low. A shell is the nuclei of one element that lie about as far from the defect's middle and whose principal values match within about 5% of the largest, by symmetry or by chance. Its values are their mean, and its place, neighbours and axis are those of one of them. Only the defect's own atoms, those with the most spin and the most strongly coupled are given, and none that lies nearly as close to the defect's image in the next cell. The values are for one frozen structure, whose spin can be gathered on fewer atoms than ESR finds. A real centre that hops or tunnels between like distortions shows their average, and one on another of the host's sites may differ.", "approximate_point_group": "Cs", "shells": [{"nucleus": "¹H", "count": 1, "role": "the defect's own and the one with the most spin in HSE06", "place_Å": "-0.78 0.45 -0.84", "neighbours": "3 Al at 1.97 Å and 3 N at 2.11 to 2.12 Å", "spin_on_each_atom": {"HSE06": 0.545, "DD-PBE0": 0.543, "r²SCAN": 0.529, "PBEsol": 0.489, "PBEsol on the mesh": 0.488}, "spin_in_its_sphere_in_HSE06": {"s": 0.304, "p": 0.002}, "isotropic_a_MHz": {"HSE06": 1163, "DD-PBE0": 1161, "r²SCAN": 1169, "PBEsol": 1007, "PBEsol on the mesh": 1006}, "axial_b_MHz": {"HSE06": -0.18, "DD-PBE0": -0.18, "r²SCAN": -0.18, "PBEsol": -0.26, "PBEsol on the mesh": -0.3}, "principal_values_in_HSE06_MHz": [1164, 1163, 1163]}, {"nucleus": "⁶⁹Ga", "count": 1, "role": "the defect's own", "place_Å": "0.78 -0.45 0.84", "from_the_nearest_atom_with_the_most_spin_Å": 2.46, "neighbours": "4 N at 1.94 to 1.95 Å", "spin_on_each_atom": {"HSE06": 0.0, "DD-PBE0": 0.0, "r²SCAN": 0.0, "PBEsol": 0.001, "PBEsol on the mesh": 0.001}, "spin_in_its_sphere_in_HSE06": {"s": 0.001, "d": -0.001}, "isotropic_a_MHz": {"HSE06": 18.4, "DD-PBE0": 18.7, "r²SCAN": 20.5, "PBEsol": 21.1, "PBEsol on the mesh": 21.9}, "axial_b_MHz": {"HSE06": 1.35, "DD-PBE0": 1.36, "r²SCAN": 1.38, "PBEsol": 1.56, "PBEsol on the mesh": 1.56}, "principal_values_in_HSE06_MHz": [21.1, 17.6, 16.4], "axis_of_b_in_HSE06": "0.70 -0.40 0.59", "quadrupole_coupling_eQVzz/h_MHz": {"HSE06": -3.19, "DD-PBE0": -3.19, "r²SCAN": -3.17, "PBEsol": -3.12, "PBEsol on the mesh": -2.94}, "η_in_HSE06": 0.9}, {"nucleus": "²⁷Al", "count": 1, "place_Å": "-3.90 2.25 0.82", "from_the_nearest_atom_with_the_most_spin_Å": 3.97, "neighbours": "4 N at 1.88 to 1.90 Å", "spin_on_each_atom": {"HSE06": 0.011, "DD-PBE0": 0.011, "r²SCAN": 0.012, "PBEsol": 0.012, "PBEsol on the mesh": 0.012}, "spin_in_its_sphere_in_HSE06": {"s": 0.003, "p": 0.006, "d": 0.002}, "isotropic_a_MHz": {"HSE06": 25.6, "DD-PBE0": 26.0, "r²SCAN": 27.9, "PBEsol": 28.8, "PBEsol on the mesh": 26.3}, "axial_b_MHz": {"HSE06": 2.73, "DD-PBE0": 2.74, "r²SCAN": 2.82, "PBEsol": 2.83, "PBEsol on the mesh": 2.86}, "principal_values_in_HSE06_MHz": [31.1, 22.9, 22.9], "axis_of_b_in_HSE06": "0.84 -0.48 -0.26", "quadrupole_coupling_eQVzz/h_MHz": {"HSE06": 1.81, "DD-PBE0": 1.81, "r²SCAN": 1.8, "PBEsol": 1.79, "PBEsol on the mesh": 1.74}, "η_in_HSE06": 0.23}, {"nucleus": "²⁷Al", "count": 2, "place_Å": "2.34 2.26 0.83", "from_the_nearest_atom_with_the_most_spin_Å": 3.97, "neighbours": "4 N at 1.88 to 1.90 Å", "spin_on_each_atom": {"HSE06": 0.011, "DD-PBE0": 0.011, "r²SCAN": 0.011, "PBEsol": 0.012, "PBEsol on the mesh": 0.011}, "spin_in_its_sphere_in_HSE06": {"s": 0.003, "p": 0.006, "d": 0.002}, "isotropic_a_MHz": {"HSE06": 24.2, "DD-PBE0": 24.5, "r²SCAN": 26.3, "PBEsol": 27.2, "PBEsol on the mesh": 25.4}, "axial_b_MHz": {"HSE06": 2.64, "DD-PBE0": 2.65, "r²SCAN": 2.72, "PBEsol": 2.74, "PBEsol on the mesh": 2.76}, "principal_values_in_HSE06_MHz": [29.5, 21.6, 21.5], "axis_of_b_in_HSE06": "0.84 0.47 0.27", "quadrupole_coupling_eQVzz/h_MHz": {"HSE06": 1.77, "DD-PBE0": 1.77, "r²SCAN": 1.76, "PBEsol": 1.74, "PBEsol on the mesh": 1.69}, "η_in_HSE06": 0.34}, {"nucleus": "¹⁴N", "count": 1, "place_Å": "-2.35 1.36 0.25", "from_the_nearest_atom_with_the_most_spin_Å": 2.11, "neighbours": "4 Al at 1.88 to 1.93 Å and 1 H at 2.11 Å", "spin_on_each_atom": {"HSE06": 0.064, "DD-PBE0": 0.064, "r²SCAN": 0.066, "PBEsol": 0.065, "PBEsol on the mesh": 0.065}, "spin_in_its_sphere_in_HSE06": {"s": 0.005, "p": 0.044}, "isotropic_a_MHz": {"HSE06": 12.9, "DD-PBE0": 12.8, "r²SCAN": 14.5, "PBEsol": 11.1, "PBEsol on the mesh": 10.3}, "core's_part_of_a_in_HSE06_MHz": -3.18, "axial_b_MHz": {"HSE06": 3.58, "DD-PBE0": 3.58, "r²SCAN": 3.74, "PBEsol": 3.45, "PBEsol on the mesh": 3.51}, "principal_values_in_HSE06_MHz": [20.1, 9.33, 9.32], "axis_of_b_in_HSE06": "0.70 -0.40 -0.60", "quadrupole_coupling_eQVzz/h_MHz": {"HSE06": 0.19, "DD-PBE0": 0.19, "r²SCAN": 0.18, "PBEsol": 0.2, "PBEsol on the mesh": 0.19}, "η_in_HSE06": 0.07}, {"nucleus": "¹⁴N", "count": 2, "place_Å": "-0.82 -1.38 0.23", "from_the_nearest_atom_with_the_most_spin_Å": 2.12, "neighbours": "3 Al at 1.88 to 1.92 Å, 1 Ga at 1.95 Å and 1 H at 2.12 Å", "spin_on_each_atom": {"HSE06": 0.06, "DD-PBE0": 0.06, "r²SCAN": 0.062, "PBEsol": 0.061, "PBEsol on the mesh": 0.062}, "spin_in_its_sphere_in_HSE06": {"s": 0.005, "p": 0.043}, "isotropic_a_MHz": {"HSE06": 11.6, "DD-PBE0": 11.5, "r²SCAN": 13.1, "PBEsol": 9.72, "PBEsol on the mesh": 9.18}, "core's_part_of_a_in_HSE06_MHz": -3.06, "axial_b_MHz": {"HSE06": 3.43, "DD-PBE0": 3.43, "r²SCAN": 3.57, "PBEsol": 3.32, "PBEsol on the mesh": 3.34}, "principal_values_in_HSE06_MHz": [18.5, 8.21, 8.18], "axis_of_b_in_HSE06": "0.01 0.81 -0.59", "quadrupole_coupling_eQVzz/h_MHz": {"HSE06": 0.91, "DD-PBE0": 0.92, "r²SCAN": 0.95, "PBEsol": 0.94, "PBEsol on the mesh": 0.95}, "η_in_HSE06": 0.33}, {"nucleus": "¹⁴N", "count": 1, "place_Å": "0.79 -0.46 -2.28", "from_the_nearest_atom_with_the_most_spin_Å": 2.32, "neighbours": "4 Al at 1.88 to 1.90 Å", "spin_on_each_atom": {"HSE06": 0.056, "DD-PBE0": 0.056, "r²SCAN": 0.058, "PBEsol": 0.058, "PBEsol on the mesh": 0.058}, "spin_in_its_sphere_in_HSE06": {"s": 0.004, "p": 0.038}, "isotropic_a_MHz": {"HSE06": 8.63, "DD-PBE0": 8.57, "r²SCAN": 10.0, "PBEsol": 7.3, "PBEsol on the mesh": 6.72}, "core's_part_of_a_in_HSE06_MHz": -2.8, "axial_b_MHz": {"HSE06": 3.12, "DD-PBE0": 3.12, "r²SCAN": 3.28, "PBEsol": 3.05, "PBEsol on the mesh": 3.1}, "principal_values_in_HSE06_MHz": [14.9, 5.55, 5.48], "axis_of_b_in_HSE06": "0.69 -0.40 -0.60", "quadrupole_coupling_eQVzz/h_MHz": {"HSE06": -0.04, "DD-PBE0": -0.04, "r²SCAN": -0.04, "PBEsol": -0.05, "PBEsol on the mesh": -0.04}}, {"nucleus": "²⁷Al", "count": 2, "place_Å": "-0.79 -1.33 -1.68", "from_the_nearest_atom_with_the_most_spin_Å": 1.97, "neighbours": "4 N at 1.90 to 1.92 Å and 1 H at 1.97 Å", "spin_on_each_atom": {"HSE06": 0.004, "DD-PBE0": 0.004, "r²SCAN": 0.003, "PBEsol": 0.008, "PBEsol on the mesh": 0.008}, "spin_in_its_sphere_in_HSE06": {"s": -0.002, "p": -0.003, "d": 0.007}, "isotropic_a_MHz": {"HSE06": -13.2, "DD-PBE0": -12.6, "r²SCAN": -10.4, "PBEsol": -1.0, "PBEsol on the mesh": -0.26}, "axial_b_MHz": {"HSE06": 1.35, "DD-PBE0": 1.35, "r²SCAN": 1.14, "PBEsol": 1.55, "PBEsol on the mesh": 1.56}, "principal_values_in_HSE06_MHz": [-14.6, -14.5, -10.5], "axis_of_b_in_HSE06": "0.00 0.94 0.34", "quadrupole_coupling_eQVzz/h_MHz": {"HSE06": 2.2, "DD-PBE0": 2.2, "r²SCAN": 2.15, "PBEsol": 2.2, "PBEsol on the mesh": 2.16}, "η_in_HSE06": 0.23}], "agreement_between_methods": {"about": "Each is against HSE06. The overlap is 1 − Σ|s − s′|/Σ(|s| + |s′|) over all atoms, and is 1 where their spins are the same. The counts and the mean are over the shells above that have a principal value of 5 MHz or more in HSE06, and the mean is of the changes' sizes, in the principal value whose axis lies nearest to that of HSE06's largest. DD-PBE0 has nearly HSE06's share of exact exchange in this host, so their agreement is little test.", "DD-PBE0": {"overlap_of_the_atoms'_spins": 1.0, "shells_with_the_same_sign_of_a": "8 of 8", "same_strongest_shell": true, "mean_change_in_the_largest_principal_value_percent": 1}, "r²SCAN": {"overlap_of_the_atoms'_spins": 0.98, "shells_with_the_same_sign_of_a": "8 of 8", "same_strongest_shell": true, "mean_change_in_the_largest_principal_value_percent": 10}, "PBEsol": {"overlap_of_the_atoms'_spins": 0.94, "shells_with_the_same_sign_of_a": "8 of 8", "same_strongest_shell": true, "mean_change_in_the_largest_principal_value_percent": 21}}, "host_crystal": {"space_group": "P6_3mc", "primitive_cell_Å": ["3.1071 0.0000 0.0000", "-1.5536 2.6908 0.0000", "0.0000 0.0000 4.9789"], "supercell_matrix": [[-4, 0, 0], [1, -2, 2], [2, 5, 0]], "nearest_image_Å": 12.4}, "run_times": ["a rough start in PBEsol or PBEsol+U, an HSE06 relaxation, and the couplings in HSE06 and then in the three other methods, and in PBEsol on a mesh, in VASP (161 atoms): 1,820 s on 16 vCPUs (Intel Xeon)."]}